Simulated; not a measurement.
{"material": "amorphous B₇₅Si₂₅ at 2.494 g/cm³", "nominal_atomic_percent": {"B": 75.0, "Si": 25.0}, "how_its_cells_were_made": "Learned potentials (NEPs) cooled 6 melts of about 100 atoms (starting temperature 2200 to 2600 K) at 4.8 to 21 K/ps, at the stated density. Of several coolings of each, the amorphous one of lowest energy was annealed by the learned potential PET-MAD. The amorphous ones were 6 from NEP89. VASP, in r²SCAN+rVV10 without spin, then relaxed each glass's atoms at 0 K. Springs hindered gas molecules from forming while it was hot. The density is an input. So fast a quench leaves far more dangling bonds than a real film has, and the composition may really crystallise or unmix.", "cell": "Number 4 of 6. One cell's values scatter about the glass's.", "atoms_in_the_cell": {"B": 76, "Si": 25}, "structure": {"method": "A learned potential's quench, last relaxed in r²SCAN+rVV10 by our DFT code.", "cubic_cell_side_angstrom": 10.048, "positions_angstrom": {"B": [[1.96, 2.85, 5.18], [7.78, 1.1, 4.02], [5.99, 7.27, 6.21], [0.7, 4.42, 3.27], [9.86, 0.91, 6.86], [7.68, 7.01, 6.0], [0.83, 4.08, 6.1], [8.71, 2.86, 7.75], [5.36, 0.08, 1.8], [7.87, 6.58, 8.99], [1.3, 7.48, 0.48], [4.47, 0.56, 3.15], [1.47, 2.97, 8.14], [6.0, 4.62, 7.15], [0.33, 5.81, 2.37], [2.39, 8.23, 1.69], [6.86, 5.09, 8.82], [7.21, 0.63, 9.48], [3.04, 0.73, 7.29], [3.49, 6.17, 6.38], [6.59, 2.59, 3.65], [3.91, 0.75, 8.84], [7.16, 2.17, 8.6], [1.9, 4.24, 0.77], [0.24, 4.27, 1.55], [5.39, 8.09, 7.61], [6.7, 9.95, 4.95], [3.92, 2.44, 9.47], [9.43, 3.32, 6.28], [2.93, 7.06, 2.85], [7.2, 3.63, 9.66], [8.89, 0.11, 9.64], [4.73, 4.93, 5.92], [8.42, 7.32, 7.54], [4.82, 6.52, 5.24], [2.18, 0.23, 8.75], [6.4, 5.62, 5.73], [5.64, 9.16, 3.39], [8.08, 0.33, 2.4], [2.64, 0.38, 3.34], [2.01, 9.42, 4.58], [5.64, 1.89, 2.23], [2.6, 2.4, 6.84], [7.48, 9.31, 3.62], [4.34, 6.32, 9.65], [0.1, 7.33, 3.13], [0.68, 8.44, 1.82], [5.04, 0.38, 4.79], [3.15, 4.06, 2.09], [2.73, 1.3, 0.03], [9.74, 1.59, 9.97], [1.58, 3.34, 2.19], [1.55, 6.26, 3.66], [1.7, 8.25, 3.3], [4.27, 7.71, 6.37], [0.12, 3.88, 7.72], [1.22, 1.68, 9.31], [6.02, 4.8, 0.39], [3.75, 7.23, 8.1], [0.74, 5.72, 0.55], [4.98, 1.99, 4.06], [7.5, 1.99, 2.33], [2.28, 3.07, 9.65], [2.32, 3.92, 3.64], [1.35, 1.29, 7.57], [8.72, 1.31, 8.49], [4.13, 2.07, 7.71], [7.14, 3.66, 7.92], [6.88, 0.75, 1.2], [6.91, 9.2, 1.95], [1.5, 1.29, 4.31], [6.29, 1.59, 5.11], [5.2, 7.69, 9.21], [3.15, 3.41, 8.21], [9.76, 7.09, 1.41], [6.31, 6.43, 9.74]], "Si": [[9.66, 5.52, 8.83], [3.59, 9.55, 5.85], [7.06, 4.57, 4.05], [1.63, 5.91, 5.67], [5.55, 9.63, 9.09], [9.24, 3.99, 4.47], [9.24, 9.22, 7.93], [9.75, 0.07, 1.44], [9.55, 1.6, 4.82], [6.42, 5.88, 2.15], [0.26, 9.3, 5.56], [4.78, 3.27, 1.02], [7.03, 8.94, 6.7], [3.88, 3.45, 4.82], [1.47, 1.41, 2.01], [3.41, 9.91, 1.38], [1.92, 8.22, 8.76], [8.69, 3.05, 0.97], [0.45, 7.31, 7.15], [7.75, 7.48, 1.01], [5.92, 2.38, 6.95], [2.96, 6.09, 1.08], [4.84, 7.23, 3.38], [4.13, 5.05, 8.0], [8.69, 7.92, 4.42]]}}, "density": {"method": "It's an input.", "g_per_cm3": 2.49}, "pressure": {"method": "The static pressure at that density, in r²SCAN+rVV10 by our DFT code.", "known_error": "It was within 1.5 GPa of VASP's in 19 films. It depends on the quench, and isn't a prediction of a deposited film's stress.", "gpa": -0.7}, "thermal_conductivity": {"method": "Calculated by the harmonic theory of Allen and Feldman, in r²SCAN+rVV10 without spin, by our plane-wave PAW DFT code. That relaxed the cell's atoms again at its volume, to 0.003 eV/Å, and found its force constants by perturbation theory, at 500 eV and the k-point (¼, ¼, ¼). They were interpolated to 4×4×4 wavevectors. The long-ranged forces of the Born charges are left out in this cell, where the filled and empty levels at that k-point, which may be a defect's, lie within 0.5 eV, and the levels there are smeared by 0.05 eV. A mode's diffusivity sums its couplings to the others by the heat flux, and we gave that sum's delta function a Gaussian's standard deviation of 1.8 meV, which is four spacings of the lower half of the modes. The modes have Bose–Einstein statistics, and the structure is frozen at every temperature. Anharmonicity, the long free paths of sound waves, any electrons' heat and a film's interfaces are left out.", "known_error": "It failed its check, and can read far too low. For 17 films of silicon nitride, silicon and carbon at room temperature, it gave a median 0.7 of the measured value, and 0.4 to 1.0 for eight in ten. It told them apart no better than one constant does. Hydrogenated silicon came out at a third of the measured value, and a bulk diamond-like carbon at under a tenth. Three carbon films read 0.8 to 1.5 at room temperature, and 0.4 to 0.9 at 100 K.", "cautions": ["Some of these results are doubtful; see the notes after them."], "at_300_k_w_per_m_k": 1.02, "along_x_y_and_z_at_300_k_w_per_m_k": [1.05, 1.01, 1.01], "by_temperature_w_per_m_k": {"100 K": 0.431, "150 K": 0.67, "200 K": 0.835, "250 K": 0.945, "300 K": 1.02, "400 K": 1.11, "500 K": 1.16, "600 K": 1.19}, "notes_on_the_results": {"cautions": ["In this cell, halving or doubling the Gaussian changes the value at 100 K by 20%."]}}, "run_times": ["r²SCAN+rVV10 relaxation, perturbation theory and Allen–Feldman sums in our DFT code (101 atoms): 351 s on 16 vCPUs (AMD EPYC)."]}